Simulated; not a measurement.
{"formula": "Gd5Sn3", "space_group": "P6_3/mcm", "property": "Mössbauer parameters", "of": {"nucleus": "119Sn"}, "method": {"name": "r²SCAN", "program": "dft", "known_error": "In our tests its isomer shifts missed 27 measured ones by 0.12 mm/s on average, and its splittings were typically a quarter off, and too large for tin(II)."}, "notes": ["The parameters are for atoms at rest. Velocities are for the γ ray of 23.87 keV. The splitting has the sign of eQVzz, for the excited level's tabulated quadrupole moment Q of −132 mb (Stone, IAEA, INDC(NDS)-0833, 2021).", "The hyperfine field rests on the calculated magnetic order, leaves out its orbital and dipolar parts, and isn't given as a value. At Sb in Pd₂MnSb it was 15% too large (Phys. Rev. C 13, OSTI 7362589).", "The isomer shift is against CaSnO₃ or SnO₂, from the density at the nucleus by a straight line that is fitted to the measured shifts of 27 sites. How well it ranks similar crystals hasn't been tested.", "Spin–orbit coupling is left out, which can move the gradients at and beside Gd and Sn. In our tests it moved some heavy elements' by next to nothing, and Bi's in Bi₂Se₃ by over half.", "The gradients are those of the magnetic state, whose order, uneven filling of the orbitals or slight distortion can give a site a gradient or an asymmetry that the structure's symmetry forbids.", "The remaining notes are on the crystal's structure and ground state.", "r²SCAN can choose the wrong magnetic order in a metal."], "caution": "The crystal's structure or ground state is in some doubt; see the notes after the results.", "values": {"sites": {"Sn": {"isomer_shift_mm_per_s": 1.78, "quadrupole_splitting_mm_per_s": -0.76, "Vzz_1e21_V_per_m2": 9.08, "asymmetry": 0.18, "Vzz_axis": "along c", "contact_hyperfine_field_T": null}}}, "structure": {"cell": {"a": 9.147, "c": 6.561}, "sites": [["Gd", "4d", "1/3", "2/3", 0], ["Gd", "6g", 0.2599, 0, 0.25], ["Sn", "6g", 0.616, 0, 0.25]], "relaxed_in": "r²SCAN", "starting_structure": "a calculated one from the Open Quantum Materials Database"}, "ground_state": {"method": "r²SCAN", "program": "dft", "energy_above_hull_meV_per_atom": 20, "magnetic_order": "ferromagnetic"}, "notes_on_the_results": {"notes": ["At Sn the calculation gives a contact hyperfine field of −48.4 T, counted as positive along the crystal's net spin moment.", "By Löwdin's projections, Sn's valence shell holds 1.35 s and 3.25 p electrons, of which the p orbital along the axis of Vzz holds 1.03 electrons, and the two across it 1.11 each on average. These counts move charge from anions to cations, so they compare only between sites with like neighbours, and to about 0.03 electron. In our tests an imbalance of under 0.2 electron followed the gradient poorly. In a few test crystals an s electron was worth about +3.6 mm/s of shift, and a p electron −0.4.", "The remaining notes are on the crystal's structure and ground state.", "The crystal lies 20 meV per atom above another structure of this formula, one built by analogy with a form of Ce₅Sn₃, in space group I4/mcm."]}, "run_times": {"this_property": ["r²SCAN single point with electric field gradients, 2 runs (16 atoms, spin-polarised): 60 s (288 k-points) and 1.7 min (490 k-points) on 16 vCPUs (AMD EPYC).", "r²SCAN single point (16 atoms, 288 k-points, spin-polarised): 1.8 min on 16 vCPUs (AMD EPYC).", "Together these used 73 vCPU-minutes."]}}